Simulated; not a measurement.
{"formula": "RbPuMo2O8", "space_group": "P-3m1", "property": "magnetic ground state among collinear orders", "method": {"name": "r²SCAN", "program": "dft", "known_error": "On compounds of Ce, Yb and the actinides in our tests, it told rightly whether a magnet has a net moment or is an antiferromagnet in 29 of 41, and gave moments to 30 of 43 that have no magnetic order."}, "notes": ["The moments are spins alone, and a site's is that within a sphere whose radius is about 0.4 of its atom's shortest bond.", "The values with spin–orbit coupling rest on a further run, with no atom moved and the spins started along c. All the others leave it out. A small change in an actinide's spin doesn't show that the coupling matters little.", "A partly filled 5f shell has several states in r²SCAN, and a calculation can end in one that is up to 0.1 eV per atom above the lowest, with another gap and another ranking of the magnetic orders.", "The moments on plutonium are the spins alone, without the orbital moment, which opposes the spin and is usually as large or larger. The real moments on plutonium, and their order, may be quite different, or they may vanish. With five 5f electrons plutonium's real moment is about 1 μB at most, and with six it is zero, so a larger spin here doesn't mean a larger real moment.", "r²SCAN puts the filled 5f levels of plutonium too high and the empty ones too low, so the real gap may be much wider than r²SCAN's, as it was by 1.5 to 2 eV in our tests of three dioxides.", "The ground state's two gaps alone don't show whether spin–orbit coupling has inverted the bands.", "With spin–orbit coupling a gap in r²SCAN is usually too narrow, unless the bands are inverted, so it needn't be nearer the real one than the gap without."], "caution": "Some of these results are doubtful; see the notes after them.", "structure": {"cell": {"a": 5.98, "c": 7.904}, "sites": [["Rb", "1a", 0, 0, 0], ["Pu", "1b", 0, 0, 0.5], ["Mo", "2d", "1/3", "2/3", 0.2348], ["O", "2d", "1/3", "2/3", 0.017], ["O", "6i", 0.1706, 0.8294, 0.3093]], "relaxed_in": "r²SCAN", "starting_structure": "a calculated one from the Alexandria database"}, "values": {"magnetic_order": "ferromagnetic", "kind_of_order_is_decided_in_this_method": false, "net_moment_μB_per_formula_unit": 5.0, "magnetisation_T": 0.24, "site_moments_μB": {"Pu": 4.33}, "with_spin_orbit": {"sizes_of_spin_moments_μB": {"Pu": 4.16}, "net_spin_moment_μB_per_formula_unit": 4.87}, "without_it_on_the_same_k_points": {"sizes_of_spin_moments_μB": {"Pu": 4.33}, "net_spin_moment_μB_per_formula_unit": 5.0}, "list_of_orders": [{"order": "spins opposed in none of the Pu–Pu pairs at 5.98 Å and all at 7.90 Å", "energy_meV_per_magnetic_atom": 0.0}, {"order": "parallel spins", "energy_meV_per_magnetic_atom": 0}, {"order": "spins opposed in 2/3 of the Pu–Pu pairs at 5.98 Å and all at 7.90 Å", "energy_meV_per_magnetic_atom": 1.8}, {"order": "spins opposed in 2/3 of the Pu–Pu pairs at 5.98 Å and none at 7.90 Å", "energy_meV_per_magnetic_atom": 1.9}]}, "ground_state": {"method": "r²SCAN", "program": "dft", "energy_above_hull_meV_per_atom": 31}, "notes_on_the_results": {"notes": ["By their coarse meshes of k-points, the list's energies can be several meV off.", "The magnetic order is undecided, since the lowest states are too close to rank with confidence. One of them has opposed spins and no net moment, and the values are for another.", "This is the lowest state found from four collinear starts. The list's distances and energies, per Pu, are from rougher runs with fewer k-points, on the structure relaxed from parallel spins. With the full k-points, and relaxed only where that promised a gain, the best other state lies within 0.1 meV per Pu of it. In the rougher runs, an opposed order at +1.8 meV per Pu has a gap in r²SCAN that is 0.07 eV wider than parallel spins'."]}}